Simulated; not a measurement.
{"formula": "Rb3Nb6SBr17", "space_group": "C2/c", "property": "electric field gradients and quadrupole couplings", "method": {"name": "r²SCAN+rVV10", "program": "dft", "known_error": "In our tests on 74 crystals, 83 quadrupole couplings of various elements lay typically 10% from the measured ones, and within 25% four times in five, though small ones can be far off."}, "notes": ["The gradients are for atoms at rest. Vzz is the tensor's principal value of largest size. A coupling is the size of eQVzz/h, for the isotope's tabulated quadrupole moment Q (Stone, IAEA, INDC(NDS)-0833, 2021). A site's number counts its element's sites in the structure's order."], "caution": "The crystal's structure or ground state is in some doubt; see the notes after the results.", "structure": {"cell": {"a": 17.019, "b": 18.803, "c": 9.395, "beta": 90.63}, "sites": [["Rb", "4e", 0, 0.0477, 0.25], ["Rb", "8f", 0.2201, 0.4461, 0.1667], ["Nb", "8f", 0.0173, 0.3206, 0.5176], ["Nb", "8f", 0.0739, 0.187, 0.6403], ["Nb", "8f", 0.129, 0.3236, 0.759], ["S", "4e", 0, 0.7228, 0.25], ["Br", "4e", 0, 0.3852, 0.25], ["Br", "8f", 0.0611, 0.4356, 0.8901], ["Br", "8f", 0.0663, 0.1213, 0.8961], ["Br", "8f", 0.0811, 0.2182, 0.3737], ["Br", "8f", 0.1301, 0.2756, 0.0269], ["Br", "8f", 0.1322, 0.0587, 0.5553], ["Br", "8f", 0.1485, 0.3914, 0.5189], ["Br", "8f", 0.2198, 0.2208, 0.6808], ["Br", "8f", 0.2368, 0.1088, 0.1687]], "relaxed_in": "r²SCAN+rVV10", "starting_structure": "a measured one from the Crystallography Open Database"}, "values": {"sites": {"Rb1": {"Vzz_1e21_V_per_m2": -0.52, "asymmetry": 0.64, "isotope": "87Rb", "quadrupole_coupling_size_MHz": 1.69, "highest_NQR_line_MHz": 0.902}, "Rb2": {"Vzz_1e21_V_per_m2": -3.03, "asymmetry": 0.44, "isotope": "87Rb", "quadrupole_coupling_size_MHz": 9.78, "highest_NQR_line_MHz": 5.04}, "Nb1": {"Vzz_1e21_V_per_m2": -5.94, "asymmetry": 0.27, "isotope": "93Nb", "quadrupole_coupling_size_MHz": 45.9, "highest_NQR_line_MHz": 7.61}, "Nb2": {"Vzz_1e21_V_per_m2": -8.78, "asymmetry": 0.18, "isotope": "93Nb", "quadrupole_coupling_size_MHz": 67.9, "highest_NQR_line_MHz": 11.3}, "Nb3": {"Vzz_1e21_V_per_m2": -10.0, "asymmetry": 0.19, "isotope": "93Nb", "quadrupole_coupling_size_MHz": 77.6, "highest_NQR_line_MHz": 12.9}, "S": {"Vzz_1e21_V_per_m2": -1.12, "asymmetry": 0.0, "isotope": "33S", "quadrupole_coupling_size_MHz": 1.88, "highest_NQR_line_MHz": 0.939}, "Br1": {"Vzz_1e21_V_per_m2": 24.2, "asymmetry": 0.43, "Vzz_axis": "at 26° to its shortest bond (to Nb)", "isotope": "79Br", "quadrupole_coupling_size_MHz": 181, "highest_NQR_line_MHz": 93.2}, "Br2": {"Vzz_1e21_V_per_m2": -23.2, "asymmetry": 0.33, "Vzz_axis": "at 90° to its shortest bond (to Nb)", "isotope": "79Br", "quadrupole_coupling_size_MHz": 173, "highest_NQR_line_MHz": 88.0}, "Br3": {"Vzz_1e21_V_per_m2": -22.9, "asymmetry": 0.38, "Vzz_axis": "at 89° to its shortest bond (to Nb)", "isotope": "79Br", "quadrupole_coupling_size_MHz": 171, "highest_NQR_line_MHz": 87.6}, "Br4": {"Vzz_1e21_V_per_m2": -17.9, "asymmetry": 0.54, "Vzz_axis": "at 90° to its shortest bond (to Nb)", "isotope": "79Br", "quadrupole_coupling_size_MHz": 134, "highest_NQR_line_MHz": 69.9}, "Br5": {"Vzz_1e21_V_per_m2": -22.8, "asymmetry": 0.31, "Vzz_axis": "at 89° to its shortest bond (to Nb)", "isotope": "79Br", "quadrupole_coupling_size_MHz": 170, "highest_NQR_line_MHz": 86.5}, "Br6": {"Vzz_1e21_V_per_m2": 20.9, "asymmetry": 0.16, "Vzz_axis": "towards a neighbouring Nb", "isotope": "79Br", "quadrupole_coupling_size_MHz": 156, "highest_NQR_line_MHz": 78.5}, "Br7": {"Vzz_1e21_V_per_m2": -17.9, "asymmetry": 0.67, "Vzz_axis": "at 88° to its shortest bond (to Nb)", "isotope": "79Br", "quadrupole_coupling_size_MHz": 133, "highest_NQR_line_MHz": 71.5}, "Br8": {"Vzz_1e21_V_per_m2": -18.3, "asymmetry": 0.53, "Vzz_axis": "at 87° to its shortest bond (to Nb)", "isotope": "79Br", "quadrupole_coupling_size_MHz": 136, "highest_NQR_line_MHz": 71.3}, "Br9": {"Vzz_1e21_V_per_m2": 22.9, "asymmetry": 0.02, "Vzz_axis": "towards a neighbouring Nb", "isotope": "79Br", "quadrupole_coupling_size_MHz": 171, "highest_NQR_line_MHz": 85.5}}}, "ground_state": {"method": "r²SCAN+rVV10", "program": "dft", "energy_above_hull_meV_per_atom": 0, "magnetic_order": "none"}, "notes_on_the_results": {"notes": ["By Löwdin's projections, Br1's p orbital along the axis of Vzz holds 1.67 electrons, and the two across it 1.89 each on average; Br2's p orbital along the axis of Vzz holds 1.90 electrons, and the two across it 1.72 each on average; Br3's p orbital along the axis of Vzz holds 1.90 electrons, and the two across it 1.73 each on average. These counts move charge from anions to cations, so they compare only between sites with like neighbours, and to about 0.03 electron. In our tests such counts followed large changes of a gradient, but not always those of about 10%.", "The remaining notes are on the crystal's structure and ground state.", "At its size, the gap in r²SCAN+rVV10 is typically 20 to 40% too narrow, by our tests, and can be under half the real one."]}, "run_times": {"this_property": ["r²SCAN+rVV10 single point with electric field gradients (54 atoms, 30 k-points): 52 s on 16 vCPUs (AMD EPYC).", "r²SCAN+rVV10 single point (54 atoms, 30 k-points): 91 s on 16 vCPUs (AMD EPYC).", "Together these used 38 vCPU-minutes."]}}